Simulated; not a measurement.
{"formula": "KCuO", "space_group": "I4/mmm", "property": "Seebeck coefficient against doping and temperature", "of": {"carriers": "holes"}, "method": {"name": "Boltzmann equation at a constant relaxation time, on HSE06's bands with spin–orbit coupling, as our own script fitted them to its levels and r²SCAN's", "program": "The DFT code and BoltzTraP2 26.3.1", "known_error": "In our only tests with gaps over 1 eV in r²SCAN, on three oxides and TiCoSb, whose gaps reach 2.2 eV, it fell short of all 14 measured coefficients, typically by a third."}, "notes": ["BoltzTraP2 interpolated the bands from 136 k-points that symmetry leaves distinct, and misses further points near the edges by about 2 meV.", "Each mass is that of one parabolic band with as many holes and the same conductivity or Seebeck coefficient.", "The values without an axis are for grains of all orientations side by side.", "While one sign of carrier conducts, the coefficient depends on how the relaxation time changes with energy, and not on its length. The second set of values has scattering in proportion to the density of states, which in doped crystals missed measurements by more, nearly always falling short, and sometimes had the wrong sign.", "Doping only moves the Fermi level in the static crystal's bands, which is crude at 10²¹ per cm³. Phonon drag and polarons are left out, and whether the crystal can be so doped or so heated isn't calculated.", "The remaining notes are on the crystal's structure and ground state.", "r²SCAN puts Cu's and Ag's filled d levels too high, so such a compound's gap is typically 0.8 to 1.5 eV too narrow, and can close."], "caution": "Some of these results are doubtful; see the notes after them.", "structure": {"cell": {"a": 9.247, "c": 5.486}, "sites": [["K", "8i", 0.3105, 0, 0], ["Cu", "8h", 0.3608, 0.3608, 0], ["O", "8j", 0.2218, 0.5, 0]], "relaxed_in": "r²SCAN", "starting_structure": "a calculated one from the Materials Project"}, "values": {"seebeck_coefficient_microvolt_per_K": null}, "ground_state": {"method": "r²SCAN", "program": "dft", "energy_above_hull_meV_per_atom": 0, "magnetic_order": "none"}, "notes_on_the_results": {"notes": ["The fit to HSE06's levels misses by more than our check allows. So the figures are only a guide, and aren't counted as this crystal's values.", "The bands are r²SCAN's, corrected by a fit to HSE06's own levels at 60 k-points. Near the edges the fit misses a point that is left out of it by about 41 meV, on average.", "The bands have a gap of 2.83 eV, against a gap of 1.59 eV in r²SCAN with spin–orbit coupling.", "Within 0.3 eV of their top, the valence bands have maxima at Γ (one valley), at the zone-boundary point k = (1, 0, 0) (one valley, 0.06 eV lower), at a point near k = (0.38, 0.07, 0) (4 valleys, 0.11 eV lower) and at Γ (one valley, 0.20 eV lower). Here k is in the reciprocal axes of the conventional cell. Near the valence band's top the fit misses one of HSE06's own levels by 206 meV, so a valley there may be only the fit's, and the holes' masses and coefficients may be well off. Valleys with a barrier of under 15 meV between them count as one.", "The highest power factor is sought among the dopings of 10¹⁷ to 10²¹ per cm³ that give the coefficient the carriers' own sign, and leave the Fermi level within 0.5 eV of the gap. At 300, 600 and 900 K it is still rising at one of those limits.", "The remaining notes are on the crystal's structure and ground state.", "The crystal's relaxation began in space group I-4m2 with 12 atoms in the primitive cell, and ended within 0.03 Å of the higher symmetry of space group I4/mmm."]}, "run_times": {"this_property": ["r²SCAN+SOC single point with band energies, 5 runs (12 atoms, 45 k-points): from 18 s (bands at 6 k-points) to 78 s (bands at 89 k-points) on 16 vCPUs (Intel Xeon), summing to 2.8 min.", "r²SCAN+SOC single point with band energies (12 atoms, 45 k-points, bands at 4 k-points): 37 s on 4 vCPUs (Intel Xeon).", "Gaussian-process model of a hybrid's correction to the bands, 5 runs: 1 to 2 s each on 4 vCPUs (AMD EPYC), summing to 7 s.", "HSE06+SOC single point with band energies, 5 runs (12 atoms, 3×3×3 k-mesh, light settings): from 3.7 min to 6.8 min (both of those: bands at 12 k-points) on 16 vCPUs (Intel Xeon), summing to 24 min.", "BoltzTraP2, band interpolation and Boltzmann transport (12 atoms, 9 bands, 136 irreducible k-points): 4 s on 4 vCPUs (AMD EPYC).", "BoltzTraP2, band interpolation and search for valleys (12 atoms, 9 bands, 136 irreducible k-points): 2 s on 4 vCPUs (AMD EPYC).", "Together these used 7.1 vCPU-hours."]}}